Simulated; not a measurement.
{"formula": "BaAgIn3", "space_group": "Cmcm", "property": "optical response and colour of a metal", "method": {"name": "r²SCAN", "program": "dft", "known_error": "In our tests on 21 metals, its reflectance near 633 nm missed the measured one by 4 percentage points in the median, but by 19 to 28 in copper, TiN and AuAl₂, and in an earlier test by 38 in VN."}, "notes": ["The spectrum is that of independent particles, without local fields or spin–orbit coupling. The free electrons' damping isn't calculated, but taken as 0.1 eV. The transitions between bands are smeared by 0.1 eV, and their lifetimes, which would smooth peaks and dips, are left out.", "A reflectance is a flat surface's at normal incidence, and the colour is that of its mirror reflection in daylight. They and ε are means over polarisations. The film is free-standing and has that mean ε, and the sunlight is AM1.5G. The sphere is far smaller than the wavelength, and a value for a range is a mean over photon energy. The dip is the lowest clear local minimum from 390 to 750 nm, and its place is only rough.", "r²SCAN puts the filled d bands of Ag too high, so any transitions from them begin too low, in a true metal by some tenths of an eV.", "The lowest plasmon is taken as the first energy at which ε₁ rises through zero with an ε₂ under 2, or under 5 if that zero is sharp. The strongest peak of energy loss can lie far higher. Over 8 eV ε₁ often grazes zero, so the plasmon can be many eV wide, and another zero could have counted. Its energy hasn't been tested against measurement."], "structure": {"cell": {"a": 6.825, "b": 12.206, "c": 6.778}, "sites": [["Ba", "4c", 0, 0.2494, 0.25], ["Ag", "4c", 0, 0.8704, 0.25], ["In", "4c", 0, 0.6437, 0.25], ["In", "8e", 0.2441, 0, 0]], "relaxed_in": "r²SCAN", "starting_structure": "a calculated one from the Open Quantum Materials Database"}, "values": {"unscreened_plasma_energy_of_free_electrons_eV": 4.72, "least_unscreened_plasma_energy_over_polarisations_eV": 4.17, "polarisation_of_plasmon_and_onset": "along c", "lowest_plasmon_eV": 10.17, "interband_onset_eV": null, "reflectance_percent": {"450 nm": 56, "550 nm": 52, "633 nm": 57, "650 nm": 58}, "permittivity_at_633_nm": {"ε1": -4.5, "ε2": 14}, "dip_in_reflectance": {"wavelength_nm": 550, "reflectance_percent": 52}, "interband_ε2": {"0.5 eV": 52, "0.75 eV": 40, "1 eV": 27, "1.25 eV": 22, "1.5 eV": 21, "2 eV": 14, "3 eV": 12, "5 eV": 3.8}, "plasmonic_quality_−ε1/ε2_at_633_nm": 0.32, "colour_CIELAB": {"L*": 78, "a*": 3, "b*": -2, "C*": 4}, "sunlight_absorbed_by_an_opaque_piece_percent": 38, "daylight_through_a_10_nm_film_percent": 29, "width_of_hyperbolic_range_eV": 0.0, "absorption_of_a_small_sphere_in_water_um2_per_um3": {"400 to 700 nm": 17, "700 to 1350 nm": 6.3}, "mean_interband_ε2_from_800_to_2500_nm": 31}, "ground_state": {"method": "r²SCAN", "program": "dft", "energy_above_hull_meV_per_atom": 0, "magnetic_order": "none"}, "notes_on_the_results": {"notes": ["The free electrons' plasma energy is 4.72 eV (4.8 along a, 4.2 along b and 5.2 along c). The plasmon is given for light polarised along c, where the crystal conducts best. With the transitions between bands, the lowest plasmon lies at 10.17 eV, where that polarisation's ε₁ rises through zero and ε₂, with the free electrons' part, is 0.59.", "For light polarised along c, the ε₂ of the transitions between bands is already over 1 at 0.3 eV, the lowest energy that is looked at, so no onset is given. A clear window, in which it stays under 1 just above the plasmon, is looked for only where the plasmon lies under 5 eV.", "At 633 nm, by axis, ε is −9.7 + 14i along a, 4.2 + 14i along b and −8.0 + 15i along c. Depending on the polarisation, it reflects 65% along a, 44% along b and 62% along c, a contrast of 21 points.", "The absorption of a small sphere of it in water has no strong, clear peak between 0.5 and 5 eV, but rises to 130 μm² per μm³ by 5 eV. The sphere's plasmon needs ε₁ near −3.5 and a small ε₂.", "From 1.61 eV to 2.70 eV, ε₁ is negative for one polarisation and positive for another, and that is the widest of several such stretches. But to count as hyperbolic it has to be larger in size than ε₂ in both, and no such range is 0.05 eV wide. Within that stretch it comes nearest at 1.84 eV, where ε is −12 + 16i along a, 4.2 + 13i along b and −10 + 16i along c."]}, "run_times": {"this_property": ["r²SCAN single point with independent-particle optics (10 atoms, 240 k-points, 120-point k-mesh for the optics, 157 bands, k·p interpolation between the k-points): 2.0 min on 4 vCPUs (AMD EPYC)."]}}